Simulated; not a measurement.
{"formula": "YFeSi", "space_group": "P4/nmm", "property": "phonon spectrum", "method": {"name": "harmonic phonons by finite displacements in r²SCAN", "program": "The DFT code for the forces and phonopy 4.13 for the interpolation, with our own scripts for the force constants and sums", "known_error": "In our tests on crystals that r²SCAN makes magnetic metals, the highest optical frequency at Γ, without any longitudinal shift, was typically 4% from the measured one and at worst 19% (12 crystals), but it gave a stable ferromagnet (hcp Co) a large imaginary mode in two programs."}, "notes": ["The force constants are from frozen waves at 8 distinct wavevectors, on a superlattice that is at least 11 Å across.", "The electrons are smeared by 0.15 eV, which weakens any anomaly that comes from the Fermi surface.", "The sums over the modes are given whether or not the crystal survives to each temperature, and leave out anharmonicity, thermal expansion, the electrons' part and the spins' part.", "The k-points can move a metal's low modes far: in our tests a denser mesh raised one by half in one metal, and made a large imaginary one real in another.", "An instability that the Fermi surface causes between the calculated wavevectors could be missed, as could a weak one to a uniform strain.", "The Debye temperature is that of a Debye spectrum with the same mean frequency, and can lie far from the usual one, which rests on the sound waves.", "The dispersion's lines are in the reciprocal axes of the conventional cell, and run from Γ up to the wave that doubles the primitive cell. A point with * is interpolated, which is least sure for the lowest branches, and can make a real mode imaginary.", "The remaining notes are on the crystal's structure and ground state.", "r²SCAN puts the magnetic metals Cr, Fe and Co too low in energy beside many of their compounds, so one that has been made can seem unstable, most of all where that element is among its competing phases.", "r²SCAN can give a metal moments that are too large, or that the real one lacks, and can choose the wrong order."], "caution": "The crystal's structure or ground state is in some doubt; see the notes after the results.", "values": {"has_imaginary_modes": false, "highest_frequency_cm-1": 343, "optical_frequencies_at_gamma_cm-1": [113, 113, 151, 165, 165, 173, 173, 175, 238, 248, 309, 321, 321, 335, 335], "frequencies_at_zone_boundary_cm-1": {"Z": [69, 69, 80, 80, 104, 125, 168, 168, 175, 176, 176, 240, 257, 319, 326, 326, 333, 333], "R": [91, 91, 124, 124, 154, 154, 157, 157, 175, 175, 199, 199, 284, 284, 320, 320, 325, 325], "X": [99, 99, 129, 129, 150, 150, 162, 162, 167, 167, 202, 202, 286, 286, 319, 319, 328, 328], "A": [119, 119, 120, 120, 136, 136, 156, 156, 161, 161, 195, 195, 288, 288, 317, 317, 342, 342], "M": [124, 124, 126, 126, 138, 138, 153, 153, 162, 162, 195, 195, 288, 288, 316, 316, 343, 343]}, "dispersion_cm-1": {"(ζ, 0, 0)": {"ζ = 0": [0, 0, 0, 113, 113, 151, 165, 165, 173, 173, 175, 238, 248, 309, 321, 321, 335, 335], "ζ = 1/8*": [37, 48, 54, 119, 121, 144, 158, 163, 166, 173, 187, 235, 254, 307, 320, 321, 333, 335], "ζ = 1/4*": [71, 91, 98, 123, 130, 138, 151, 158, 166, 171, 194, 227, 265, 303, 319, 322, 328, 334], "ζ = 3/8*": [98, 102, 114, 126, 141, 153, 154, 162, 164, 165, 197, 215, 276, 296, 318, 322, 324, 331], "ζ = 1/2": [99, 99, 129, 129, 150, 150, 162, 162, 167, 167, 202, 202, 286, 286, 319, 319, 328, 328]}, "(ζ, ζ, 0)": {"ζ = 0": [0, 0, 0, 113, 113, 151, 165, 165, 173, 173, 175, 238, 248, 309, 321, 321, 335, 335], "ζ = 1/8*": [42, 52, 89, 121, 129, 139, 152, 163, 164, 172, 189, 232, 258, 306, 317, 325, 332, 334], "ζ = 1/4": [81, 97, 110, 125, 133, 154, 160, 163, 165, 170, 185, 220, 268, 301, 313, 326, 333, 334], "ζ = 3/8*": [110, 112, 112, 137, 138, 154, 156, 160, 162, 165, 187, 204, 280, 292, 315, 319, 340, 340], "ζ = 1/2": [124, 124, 126, 126, 138, 138, 153, 153, 162, 162, 195, 195, 288, 288, 316, 316, 343, 343]}, "(0, 0, ζ)": {"ζ = 0": [0, 0, 0, 113, 113, 151, 165, 165, 173, 173, 175, 238, 248, 309, 321, 321, 335, 335], "ζ = 1/8*": [20, 20, 33, 110, 110, 150, 166, 166, 173, 173, 175, 238, 249, 310, 321, 321, 335, 335], "ζ = 1/4*": [39, 39, 64, 102, 102, 144, 167, 167, 174, 174, 175, 239, 253, 314, 323, 323, 334, 334], "ζ = 3/8*": [57, 57, 90, 90, 90, 134, 168, 168, 175, 175, 175, 239, 256, 317, 325, 325, 334, 334], "ζ = 1/2": [69, 69, 80, 80, 104, 125, 168, 168, 175, 176, 176, 240, 257, 319, 326, 326, 333, 333]}}, "density_of_states": {"bin_width_cm-1": 20, "percent_of_modes": [0, 0, 1, 2, 6, 8, 11, 12, 16, 6, 3, 2, 0, 4, 5, 9, 15, 1]}, "mean_frequency_cm-1": 202, "mean_frequency_by_element_cm-1": {"Y": 145, "Fe": 180, "Si": 281}, "debye_temperature_of_the_mean_frequency_K": 387, "widest_gap_cm-1": 8, "branch_groups": [{"branches": 12, "range_cm-1": [0, 240], "kinetic_energy_percent": {"Y": 48, "Fe": 43}}, {"branches": 6, "range_cm-1": [248, 343], "kinetic_energy_percent": {"Si": 83, "Fe": 13}}], "zero_point_energy_meV_per_atom": 37.5, "vibrational_free_energy_meV_per_atom": {"50 K": 37, "100 K": 35, "200 K": 20, "298 K": -6, "600 K": -125, "1000 K": -343}, "vibrational_entropy_J_per_K_mol_atoms": {"50 K": 1.9, "100 K": 8.3, "200 K": 20.4, "298 K": 29.1, "600 K": 45.7, "1000 K": 58.3}, "isochoric_heat_capacity_J_per_K_mol_atoms": {"50 K": 5.1, "100 K": 13.5, "200 K": 20.6, "298 K": 22.8, "600 K": 24.4, "1000 K": 24.7}, "isochoric_specific_heat_at_298_K_J_per_g_K": 0.396, "mean_on_site_force_constant_N_per_m": {"Y": 121, "Fe": 120, "Si": 140}, "rms_displacement_along_one_axis_at_298_K_Å": {"Y": 0.074, "Fe": 0.081, "Si": 0.08}, "rms_displacement_along_one_axis_at_0_K_Å": {"Y": 0.038, "Fe": 0.044, "Si": 0.05}, "rms_displacement_by_axis_at_298_K_Å": {"Y": {"c": 0.077, "perpendicular to c": 0.073}, "Fe": {"c": 0.071, "perpendicular to c": 0.085}, "Si": {"c": 0.091, "perpendicular to c": 0.074}}}, "structure": {"origin_choice": 2, "cell": {"a": 3.929, "c": 7.145}, "sites": [["Y", "2c", 0.25, 0.25, 0.334], ["Fe", "2a", 0.75, 0.25, 0], ["Si", "2c", 0.25, 0.25, 0.7863]], "relaxed_in": "r²SCAN", "starting_structure": "a calculated one from the Open Quantum Materials Database"}, "ground_state": {"method": "r²SCAN", "program": "dft", "energy_above_hull_meV_per_atom": 53, "magnetic_order": "ferromagnetic"}, "notes_on_the_results": {"notes": ["The zone's boundary is listed only where a wave doubles the cell. The softest mode there has 46% of its kinetic energy on Fe, 37% on Y and 17% on Si, and moves the atoms mostly perpendicular to c. Fe moves furthest.", "The forces are those of its calculated ferromagnetic order at 0 K.", "The remaining notes are on the crystal's structure and ground state.", "Learned potentials relaxed some other structures of this formula and put them higher, and DFT didn't calculate them, so one may still be lower."]}, "run_times": {"this_property": ["r²SCAN single point (6 atoms, 1,024 k-points, spin-polarised): 28 s on 4 vCPUs (AMD EPYC).", "r²SCAN single point, 25 runs (spin-polarised): from 45 s (6 atoms, 1,024 k-points) to 4.8 min (24 atoms, 256 k-points) on 16 vCPUs (AMD EPYC), summing to 58 min.", "phonopy, phonon spectrum and thermal properties from given force constants (6 atoms): 2 s on 4 vCPUs (AMD EPYC).", "phonopy, phonon density of states from given force constants (6 atoms): 2 s on 4 vCPUs (AMD EPYC).", "phonopy, phonon dispersion from given force constants (6 atoms): 1 s on 4 vCPUs (AMD EPYC).", "Together these used 15 vCPU-hours."]}}